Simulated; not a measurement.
{"formula": "MgZr5Sb3", "space_group": "P6_3/mcm", "property": "optical response and colour of a metal", "method": {"name": "r²SCAN", "program": "dft", "known_error": "In our tests on 21 metals, its reflectance near 633 nm missed the measured one by 4 percentage points in the median, but by 19 to 28 in copper, TiN and AuAl₂, and in an earlier test by 38 in VN."}, "notes": ["The spectrum is that of independent particles, without local fields or spin–orbit coupling. The free electrons' damping isn't calculated, but taken as 0.1 eV. The transitions between bands are smeared by 0.1 eV, and their lifetimes, which would smooth peaks and dips, are left out.", "A reflectance is a flat surface's at normal incidence, and the colour is that of its mirror reflection in daylight. They and ε are means over polarisations. The film is free-standing and has that mean ε, and the sunlight is AM1.5G. The sphere is far smaller than the wavelength, and a value for a range is a mean over photon energy.", "The lowest plasmon is taken as the first energy at which ε₁ rises through zero with an ε₂ under 2, or under 5 if that zero is sharp. The strongest peak of energy loss can lie far higher. Over 8 eV ε₁ often grazes zero, so the plasmon can be many eV wide, and another zero could have counted. Its energy hasn't been tested against measurement."], "structure": {"cell": {"a": 8.71, "c": 5.912}, "sites": [["Mg", "2b", 0, 0, 0], ["Zr", "4d", "1/3", "2/3", 0], ["Zr", "6g", 0.2836, 0, 0.25], ["Sb", "6g", 0.6227, 0, 0.25]], "relaxed_in": "r²SCAN", "starting_structure": "a guess, made by putting other elements into another crystal's structure, and relaxing or resizing it with learned potentials"}, "values": {"unscreened_plasma_energy_of_free_electrons_eV": 2.76, "least_unscreened_plasma_energy_over_polarisations_eV": 2.44, "polarisation_of_plasmon_and_onset": "along c", "lowest_plasmon_eV": 17.04, "interband_onset_eV": null, "reflectance_percent": {"450 nm": 44, "550 nm": 50, "633 nm": 56, "650 nm": 57}, "permittivity_at_633_nm": {"ε1": -2.2, "ε2": 20}, "interband_ε2": {"0.5 eV": 68, "0.75 eV": 47, "1 eV": 36, "1.25 eV": 28, "1.5 eV": 27, "2 eV": 19, "3 eV": 13, "5 eV": 12}, "plasmonic_quality_−ε1/ε2_at_633_nm": 0.11, "colour_CIELAB": {"L*": 76, "a*": 4, "b*": 7, "C*": 8}, "sunlight_absorbed_by_an_opaque_piece_percent": 45, "daylight_through_a_10_nm_film_percent": 29, "width_of_hyperbolic_range_eV": 0.0, "absorption_of_a_small_sphere_in_water_um2_per_um3": {"400 to 700 nm": 16, "700 to 1350 nm": 4.9}, "mean_interband_ε2_from_800_to_2500_nm": 38}, "ground_state": {"method": "r²SCAN", "program": "dft", "energy_above_hull_meV_per_atom": 63, "magnetic_order": "none"}, "notes_on_the_results": {"notes": ["The free electrons' plasma energy is 2.76 eV (2.4 across c and 3.3 along c). The plasmon is given for light polarised along c, where the crystal conducts best. That polarisation's ε₁ first rises through zero at 2.33 eV, but with an ε₂ of 12 that is too damped to count as a plasmon. The lowest zero that is sharp, or has little loss, is the plasmon at 17.04 eV.", "Up to 8 eV, the mean ε₂ of the transitions between bands has a local peak of 13 at 4.9 eV. For light polarised along c, the ε₂ of the transitions between bands is already over 1 at 0.3 eV, the lowest energy that is looked at, so no onset is given. A clear window, in which it stays under 1 just above the plasmon, is looked for only where the plasmon lies under 5 eV.", "The absorption of a small sphere of it in water has no strong, clear peak between 0.5 and 5 eV, but rises to 40 μm² per μm³ by 5 eV. The sphere's plasmon needs ε₁ near −3.5 and a small ε₂.", "From 1.02 eV to 1.88 eV, ε₁ is negative for one polarisation and positive for another, and that is the widest of several such stretches. But to count as hyperbolic it has to be larger in size than ε₂ in both, and no such range is 0.05 eV wide. Within that stretch it comes nearest at 1.58 eV, where ε is 5.9 + 26i across c and −6.3 + 29i along c."]}, "run_times": {"this_property": ["r²SCAN single point with independent-particle optics (18 atoms, 200 k-points, 276 bands, k·p interpolation between the k-points): 6.5 min on 4 vCPUs (Intel Xeon)."]}}